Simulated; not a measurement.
{"formula": "SrIn2O4", "space_group": "Pnma", "property": "the gap and the moments in a hybrid functional", "method": {"name": "a hybrid functional, starting from the crystal as relaxed in r²SCAN", "program": "dft", "settings": {"hybrid": "r2SCANh"}, "run_in": "r²SCANh", "as_run": ["The DFT code calculated the crystal as relaxed in r²SCAN, with no atom moved, in r²SCANh, which has 10% exact exchange at every range, with the rest of exchange and correlation from r²SCAN."], "in_general": "Bands and any moments are made self-consistent in the hybrid from the ground state's magnetic order, with atoms held and without spin–orbit coupling. The less a crystal screens, the more exact exchange it needs. In our tests against 125 nonmagnetic solids' measured gaps, HSE06 was mostly nearer where PBE0 gave under 5 eV, which averaged 0.5 too wide. PBE0 was nearer above. Beyond 6.5 eV both fell short. The DFT code gives the levels and the moments, and our own scripts find the band edges among them."}, "notes": ["The DFT code calculated the crystal as relaxed in r²SCAN, with no atom moved, in r²SCANh, which has 10% exact exchange at every range, with the rest of exchange and correlation from r²SCAN."], "values": {"band_gap_by_r²SCANh_in_eV": 3.37}, "structure": {"cell": {"a": 9.85, "b": 3.276, "c": 11.531}, "sites": [["Sr", "4c", 0.2442, 0.25, 0.1526], ["In", "4c", 0.0695, 0.25, 0.3887], ["In", "4c", 0.0812, 0.25, 0.8939], ["O", "4c", 0.0805, 0.25, 0.5745], ["O", "4c", 0.2933, 0.25, 0.8334], ["O", "4c", 0.3792, 0.25, 0.5211], ["O", "4c", 0.4773, 0.25, 0.2828]], "relaxed_in": "r²SCAN", "starting_structure": "a measured one from the Crystallography Open Database"}, "notes_on_the_results": {"notes": ["Band gap (r²SCANh): 3.37 eV, indirect, from a point near k = (0, 0.19, 0.41) to Γ. The least direct gap is 3.43 eV, at Γ. r²SCAN's own gap is 2.59 eV, and its least direct gap is 2.65 eV. Here k is in the reciprocal axes of the conventional cell."]}, "run_times": {"this_calculation": ["r²SCANh single point with band energies (28 atoms, 24 k-points, bands at 7 k-points): 54 s on 16 vCPUs (AMD EPYC)."]}}